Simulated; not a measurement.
{"series": "XPS shifts: perfect cells of amorphous In–Zn oxides", "what_changes": "Zn's share of the cations, and the rate of cooling where the members' names differ in it", "about": "These values are gathered from the members' own records, and the series may have further members that aren't given here. A pair of members is compared in the methods that have both. The methods disagree on it if two put it in opposite orders, each by more than any stated margin, and it's otherwise too close to tell if one is within that margin. Signs are counted likewise. A percentage is null where the mean size is within the margin. Agreement between methods doesn't show that they're right.", "quantities": [{"quantity": "the standard deviation over a film of the In 3d shift of an atom drawn at random, with the hole, in eV", "methods_and_checks": ["Plane-wave PAW DFT in VASP 6.6.1, with the potentials In_d, Ga_d_GW, Zn, O and H, at 450 eV, in a periodic amorphous cell of about 72 metal atoms, made self-consistent at the one k-point (¼, ¼, ¼). Each run begins with a rough one in PBEsol, which in a charged cell gives a BRMIX warning, as it starts from neutral atoms. Every run is a single point at a structure that r²SCAN relaxed in our DFT code, in a cell that a learned potential had quenched. r²SCAN and LAK are meta-GGAs, and HSE06 is a screened hybrid. A shift is a core electron's binding energy, as XPS sees it, less its element's mean in the perfect cell. An initial-state shift has no hole, and is that of the depth of r²SCAN's 1s level, for the metals too. A shift with the hole comes from the cost in total energy of taking an electron from one atom's O 1s, In 3d, Ga 2p or Zn 2p shell and out of the cell, while the valence electrons relax, without spin, and the atoms and the other core electrons are held. That cost less the 1s level's depth is set against its mean over eight O, or two atoms of that metal, drawn at random from the perfect cell, and the difference is added to the initial-state shift. So a cell's drawn atoms of one element have the same mean shift in every method, and the methods' agreement on the metals is partly by construction. The crystals were relaxed in r²SCAN in VASP, and then run likewise. In, Ga and Zn count as bonded to O within 2.65, 2.35 and 2.5 Å, and to H within 2.45, 2.2 and 2.25, and H to O within 1.3. An initial-state shift can have the wrong sign beside a defect: in our first 450 or so defects, r²SCAN's hole added 0.4 to 1.0 eV at a hydroxyl, and took 0.3 to 1.0 eV from a metal with trapped electrons, 0.2 ± 0.1 from a hydride's metal and 0.1 ± 0.2 from an O beside a vacancy. Beside a charged defect that was alone, with no free carriers, the shifts would be roughly 0.2 eV higher for each positive charge and lower for each negative one, which can be 100% of them, and that isn't added. The few drawn atoms leave the zero of the shifts with a hole unsure by about 0.04 eV, or 8% of a shift of 0.5 eV. In five defects' cells, a cutoff of 600 eV or four k-points moved r²SCAN's shifts by at most 0.01 eV, or 2% of their mean size. Between gases, such shifts were within about 5% of those of PySCF with all electrons, though each metal had only two or three gases. No larger cell was tried, and no second code has repeated a film. Against hydroxyls' measured O 1s shifts in eight crystalline hydroxides and oxyhydroxides, r²SCAN's were 14% (0.16 eV) off on average, mostly too small, which passes our bar of 25%. LAK's and HSE06's were 12% off. In amorphous InGaZnO₄, ZnGa₂O₄ and ZnAl₂O₄, seven separations of O 1s from a metal's line, less the same in that metal's own oxide, were 92% (0.23 eV) off in r²SCAN, which misses that bar, though the sources themselves scatter by 0.1 to 0.3 eV. The shifts of metal–metal bonds in GaSe and InSe had the right sign and were 33% too small, but are too few for a test. No shift at a vacancy or a hydride was checked. The methods share their atoms, so they can agree on a difference that is only the sample's scatter."], "members": [{"member": "In:Ga:Zn = 1:0:0, cooled at 30 K/ps", "note": "Over 14 values, with a standard error of about 0.03.", "r²SCAN": 0.18, "LAK": 0.18, "HSE06": 0.19}, {"member": "In:Ga:Zn = 5:0:1, cooled at 30 K/ps", "note": "Over 14 values, with a standard error of about 0.04.", "r²SCAN": 0.23, "LAK": 0.24, "HSE06": 0.24}, {"member": "In:Ga:Zn = 2:0:1, cooled at 30 K/ps", "note": "Over 16 values, with a standard error of about 0.05.", "r²SCAN": 0.27, "LAK": 0.27, "HSE06": 0.28}, {"member": "In:Ga:Zn = 1:0:1, cooled at 10 K/ps", "note": "Over 14 values, with a standard error of about 0.06.", "r²SCAN": 0.3, "LAK": 0.31, "HSE06": 0.31}, {"member": "In:Ga:Zn = 1:0:2, cooled at 10 K/ps", "note": "Over 14 values, with a standard error of about 0.05.", "r²SCAN": 0.27, "LAK": 0.27, "HSE06": 0.28}, {"member": "In:Ga:Zn = 1:0:3, cooled at 30 K/ps", "note": "Over 14 values, with a standard error of about 0.04.", "r²SCAN": 0.19, "LAK": 0.2, "HSE06": 0.19}, {"member": "In:Ga:Zn = 1:0:5, cooled at 30 K/ps", "note": "Over 12 values, with a standard error of about 0.06.", "r²SCAN": 0.27, "LAK": 0.28, "HSE06": 0.29}], "agreement": {"margin": 0.08, "all methods": {"on_each_member's_sign": {"agree": 7, "disagree": 0}, "on_each_pair's_order": {"agree": 5, "disagree": 0, "too_close_to_tell": 16}}, "LAK against r²SCAN": {"on_each_member's_sign": {"agree": 7, "disagree": 0}, "on_each_pair's_order": {"agree": 5, "disagree": 0, "too_close_to_tell": 16}, "mean_difference": 0.00571, "mean_absolute_difference_as_percent_of_the_mean_size": 2.3, "mean_absolute_difference_in_changes_between_members_as_percent_of_their_mean_size": null}, "HSE06 against r²SCAN": {"on_each_member's_sign": {"agree": 7, "disagree": 0}, "on_each_pair's_order": {"agree": 5, "disagree": 0, "too_close_to_tell": 16}, "mean_difference": 0.01, "mean_absolute_difference_as_percent_of_the_mean_size": 4.1, "mean_absolute_difference_in_changes_between_members_as_percent_of_their_mean_size": null}}}, {"quantity": "the standard deviation over a film of the O 1s shift of an atom drawn at random, with the hole, in eV", "methods_and_checks": ["Plane-wave PAW DFT in VASP 6.6.1, with the potentials In_d, Ga_d_GW, Zn, O and H, at 450 eV, in a periodic amorphous cell of about 72 metal atoms, made self-consistent at the one k-point (¼, ¼, ¼). Each run begins with a rough one in PBEsol, which in a charged cell gives a BRMIX warning, as it starts from neutral atoms. Every run is a single point at a structure that r²SCAN relaxed in our DFT code, in a cell that a learned potential had quenched. r²SCAN and LAK are meta-GGAs, and HSE06 is a screened hybrid. A shift is a core electron's binding energy, as XPS sees it, less its element's mean in the perfect cell. An initial-state shift has no hole, and is that of the depth of r²SCAN's 1s level, for the metals too. A shift with the hole comes from the cost in total energy of taking an electron from one atom's O 1s, In 3d, Ga 2p or Zn 2p shell and out of the cell, while the valence electrons relax, without spin, and the atoms and the other core electrons are held. That cost less the 1s level's depth is set against its mean over eight O, or two atoms of that metal, drawn at random from the perfect cell, and the difference is added to the initial-state shift. So a cell's drawn atoms of one element have the same mean shift in every method, and the methods' agreement on the metals is partly by construction. The crystals were relaxed in r²SCAN in VASP, and then run likewise. In, Ga and Zn count as bonded to O within 2.65, 2.35 and 2.5 Å, and to H within 2.45, 2.2 and 2.25, and H to O within 1.3. An initial-state shift can have the wrong sign beside a defect: in our first 450 or so defects, r²SCAN's hole added 0.4 to 1.0 eV at a hydroxyl, and took 0.3 to 1.0 eV from a metal with trapped electrons, 0.2 ± 0.1 from a hydride's metal and 0.1 ± 0.2 from an O beside a vacancy. Beside a charged defect that was alone, with no free carriers, the shifts would be roughly 0.2 eV higher for each positive charge and lower for each negative one, which can be 100% of them, and that isn't added. The few drawn atoms leave the zero of the shifts with a hole unsure by about 0.04 eV, or 8% of a shift of 0.5 eV. In five defects' cells, a cutoff of 600 eV or four k-points moved r²SCAN's shifts by at most 0.01 eV, or 2% of their mean size. Between gases, such shifts were within about 5% of those of PySCF with all electrons, though each metal had only two or three gases. No larger cell was tried, and no second code has repeated a film. Against hydroxyls' measured O 1s shifts in eight crystalline hydroxides and oxyhydroxides, r²SCAN's were 14% (0.16 eV) off on average, mostly too small, which passes our bar of 25%. LAK's and HSE06's were 12% off. In amorphous InGaZnO₄, ZnGa₂O₄ and ZnAl₂O₄, seven separations of O 1s from a metal's line, less the same in that metal's own oxide, were 92% (0.23 eV) off in r²SCAN, which misses that bar, though the sources themselves scatter by 0.1 to 0.3 eV. The shifts of metal–metal bonds in GaSe and InSe had the right sign and were 33% too small, but are too few for a test. No shift at a vacancy or a hydride was checked. The methods share their atoms, so they can agree on a difference that is only the sample's scatter."], "members": [{"member": "In:Ga:Zn = 1:0:0, cooled at 30 K/ps", "note": "Over 56 values, with a standard error of about 0.03.", "r²SCAN": 0.34, "LAK": 0.34, "HSE06": 0.35}, {"member": "In:Ga:Zn = 5:0:1, cooled at 30 K/ps", "note": "Over 56 values, with a standard error of about 0.03.", "r²SCAN": 0.3, "LAK": 0.31, "HSE06": 0.31}, {"member": "In:Ga:Zn = 2:0:1, cooled at 30 K/ps", "note": "Over 64 values, with a standard error of about 0.03.", "r²SCAN": 0.31, "LAK": 0.32, "HSE06": 0.32}, {"member": "In:Ga:Zn = 1:0:1, cooled at 10 K/ps", "note": "Over 56 values, with a standard error of about 0.02.", "r²SCAN": 0.26, "LAK": 0.26, "HSE06": 0.27}, {"member": "In:Ga:Zn = 1:0:2, cooled at 10 K/ps", "note": "Over 56 values, with a standard error of about 0.03.", "r²SCAN": 0.28, "LAK": 0.28, "HSE06": 0.29}, {"member": "In:Ga:Zn = 1:0:3, cooled at 30 K/ps", "note": "Over 56 values, with a standard error of about 0.03.", "r²SCAN": 0.29, "LAK": 0.29, "HSE06": 0.3}, {"member": "In:Ga:Zn = 1:0:5, cooled at 30 K/ps", "note": "Over 48 values, with a standard error of about 0.03.", "r²SCAN": 0.29, "LAK": 0.3, "HSE06": 0.3}], "agreement": {"margin": 0.05, "all methods": {"on_each_member's_sign": {"agree": 7, "disagree": 0}, "on_each_pair's_order": {"agree": 2, "disagree": 0, "too_close_to_tell": 19}}, "LAK against r²SCAN": {"on_each_member's_sign": {"agree": 7, "disagree": 0}, "on_each_pair's_order": {"agree": 2, "disagree": 0, "too_close_to_tell": 19}, "mean_difference": 0.00429, "mean_absolute_difference_as_percent_of_the_mean_size": 1.4, "mean_absolute_difference_in_changes_between_members_as_percent_of_their_mean_size": null}, "HSE06 against r²SCAN": {"on_each_member's_sign": {"agree": 7, "disagree": 0}, "on_each_pair's_order": {"agree": 2, "disagree": 0, "too_close_to_tell": 19}, "mean_difference": 0.01, "mean_absolute_difference_as_percent_of_the_mean_size": 3.4, "mean_absolute_difference_in_changes_between_members_as_percent_of_their_mean_size": null}}}, {"quantity": "the mean over a film of the binding energy of O 1s less In 3d's, less the same in crystalline In₂O₃, in eV", "methods_and_checks": ["Plane-wave PAW DFT in VASP 6.6.1, with the potentials In_d, Ga_d_GW, Zn, O and H, at 450 eV, in a periodic amorphous cell of about 72 metal atoms, made self-consistent at the one k-point (¼, ¼, ¼). Each run begins with a rough one in PBEsol, which in a charged cell gives a BRMIX warning, as it starts from neutral atoms. Every run is a single point at a structure that r²SCAN relaxed in our DFT code, in a cell that a learned potential had quenched. r²SCAN and LAK are meta-GGAs, and HSE06 is a screened hybrid. A shift is a core electron's binding energy, as XPS sees it, less its element's mean in the perfect cell. An initial-state shift has no hole, and is that of the depth of r²SCAN's 1s level, for the metals too. A shift with the hole comes from the cost in total energy of taking an electron from one atom's O 1s, In 3d, Ga 2p or Zn 2p shell and out of the cell, while the valence electrons relax, without spin, and the atoms and the other core electrons are held. That cost less the 1s level's depth is set against its mean over eight O, or two atoms of that metal, drawn at random from the perfect cell, and the difference is added to the initial-state shift. So a cell's drawn atoms of one element have the same mean shift in every method, and the methods' agreement on the metals is partly by construction. The crystals were relaxed in r²SCAN in VASP, and then run likewise. In, Ga and Zn count as bonded to O within 2.65, 2.35 and 2.5 Å, and to H within 2.45, 2.2 and 2.25, and H to O within 1.3. An initial-state shift can have the wrong sign beside a defect: in our first 450 or so defects, r²SCAN's hole added 0.4 to 1.0 eV at a hydroxyl, and took 0.3 to 1.0 eV from a metal with trapped electrons, 0.2 ± 0.1 from a hydride's metal and 0.1 ± 0.2 from an O beside a vacancy. Beside a charged defect that was alone, with no free carriers, the shifts would be roughly 0.2 eV higher for each positive charge and lower for each negative one, which can be 100% of them, and that isn't added. The few drawn atoms leave the zero of the shifts with a hole unsure by about 0.04 eV, or 8% of a shift of 0.5 eV. In five defects' cells, a cutoff of 600 eV or four k-points moved r²SCAN's shifts by at most 0.01 eV, or 2% of their mean size. Between gases, such shifts were within about 5% of those of PySCF with all electrons, though each metal had only two or three gases. No larger cell was tried, and no second code has repeated a film. Against hydroxyls' measured O 1s shifts in eight crystalline hydroxides and oxyhydroxides, r²SCAN's were 14% (0.16 eV) off on average, mostly too small, which passes our bar of 25%. LAK's and HSE06's were 12% off. In amorphous InGaZnO₄, ZnGa₂O₄ and ZnAl₂O₄, seven separations of O 1s from a metal's line, less the same in that metal's own oxide, were 92% (0.23 eV) off in r²SCAN, which misses that bar, though the sources themselves scatter by 0.1 to 0.3 eV. The shifts of metal–metal bonds in GaSe and InSe had the right sign and were 33% too small, but are too few for a test. No shift at a vacancy or a hydride was checked. The methods share their atoms, so they can agree on a difference that is only the sample's scatter."], "members": [{"member": "In:Ga:Zn = 1:0:0, cooled at 30 K/ps", "note": "Over 7 values, with a standard error of about 0.01.", "r²SCAN": -0.12, "LAK": -0.12, "HSE06": -0.13}, {"member": "In:Ga:Zn = 5:0:1, cooled at 30 K/ps", "note": "Over 7 values, with a standard error of about 0.01.", "r²SCAN": -0.15, "LAK": -0.16, "HSE06": -0.16}, {"member": "In:Ga:Zn = 2:0:1, cooled at 30 K/ps", "note": "Over 8 values, with a standard error of about 0.01.", "r²SCAN": -0.12, "LAK": -0.13, "HSE06": -0.13}, {"member": "In:Ga:Zn = 1:0:1, cooled at 10 K/ps", "note": "Over 7 values, with a standard error of about 0.02.", "r²SCAN": -0.05, "LAK": -0.07, "HSE06": -0.09}, {"member": "In:Ga:Zn = 1:0:2, cooled at 10 K/ps", "note": "Over 7 values, with a standard error of about 0.02.", "r²SCAN": -0.01, "LAK": -0.04, "HSE06": -0.05}, {"member": "In:Ga:Zn = 1:0:3, cooled at 30 K/ps", "note": "Over 7 values, with a standard error of about 0.02.", "r²SCAN": 0.01, "LAK": -0.02, "HSE06": -0.04}, {"member": "In:Ga:Zn = 1:0:5, cooled at 30 K/ps", "note": "Over 6 values, with a standard error of about 0.03.", "r²SCAN": -0.02, "LAK": -0.05, "HSE06": -0.07}], "agreement": {"margin": 0.04, "all methods": {"on_each_member's_sign": {"agree": 4, "disagree": 0, "too_close_to_tell": 3}, "on_each_pair's_order": {"agree": 11, "disagree": 0, "too_close_to_tell": 10}}, "LAK against r²SCAN": {"on_each_member's_sign": {"agree": 4, "disagree": 0, "too_close_to_tell": 3}, "on_each_pair's_order": {"agree": 13, "disagree": 0, "too_close_to_tell": 8}, "mean_difference": -0.0186, "mean_absolute_difference_as_percent_of_the_mean_size": 27.1, "mean_absolute_difference_in_changes_between_members_as_percent_of_their_mean_size": 18.7}, "HSE06 against r²SCAN": {"on_each_member's_sign": {"agree": 4, "disagree": 0, "too_close_to_tell": 3}, "on_each_pair's_order": {"agree": 11, "disagree": 0, "too_close_to_tell": 10}, "mean_difference": -0.03, "mean_absolute_difference_as_percent_of_the_mean_size": 43.8, "mean_absolute_difference_in_changes_between_members_as_percent_of_their_mean_size": 28.7}}}, {"quantity": "the standard deviation over a film of the Zn 2p shift of an atom drawn at random, with the hole, in eV", "methods_and_checks": ["Plane-wave PAW DFT in VASP 6.6.1, with the potentials In_d, Ga_d_GW, Zn, O and H, at 450 eV, in a periodic amorphous cell of about 72 metal atoms, made self-consistent at the one k-point (¼, ¼, ¼). Each run begins with a rough one in PBEsol, which in a charged cell gives a BRMIX warning, as it starts from neutral atoms. Every run is a single point at a structure that r²SCAN relaxed in our DFT code, in a cell that a learned potential had quenched. r²SCAN and LAK are meta-GGAs, and HSE06 is a screened hybrid. A shift is a core electron's binding energy, as XPS sees it, less its element's mean in the perfect cell. An initial-state shift has no hole, and is that of the depth of r²SCAN's 1s level, for the metals too. A shift with the hole comes from the cost in total energy of taking an electron from one atom's O 1s, In 3d, Ga 2p or Zn 2p shell and out of the cell, while the valence electrons relax, without spin, and the atoms and the other core electrons are held. That cost less the 1s level's depth is set against its mean over eight O, or two atoms of that metal, drawn at random from the perfect cell, and the difference is added to the initial-state shift. So a cell's drawn atoms of one element have the same mean shift in every method, and the methods' agreement on the metals is partly by construction. The crystals were relaxed in r²SCAN in VASP, and then run likewise. In, Ga and Zn count as bonded to O within 2.65, 2.35 and 2.5 Å, and to H within 2.45, 2.2 and 2.25, and H to O within 1.3. An initial-state shift can have the wrong sign beside a defect: in our first 450 or so defects, r²SCAN's hole added 0.4 to 1.0 eV at a hydroxyl, and took 0.3 to 1.0 eV from a metal with trapped electrons, 0.2 ± 0.1 from a hydride's metal and 0.1 ± 0.2 from an O beside a vacancy. Beside a charged defect that was alone, with no free carriers, the shifts would be roughly 0.2 eV higher for each positive charge and lower for each negative one, which can be 100% of them, and that isn't added. The few drawn atoms leave the zero of the shifts with a hole unsure by about 0.04 eV, or 8% of a shift of 0.5 eV. In five defects' cells, a cutoff of 600 eV or four k-points moved r²SCAN's shifts by at most 0.01 eV, or 2% of their mean size. Between gases, such shifts were within about 5% of those of PySCF with all electrons, though each metal had only two or three gases. No larger cell was tried, and no second code has repeated a film. Against hydroxyls' measured O 1s shifts in eight crystalline hydroxides and oxyhydroxides, r²SCAN's were 14% (0.16 eV) off on average, mostly too small, which passes our bar of 25%. LAK's and HSE06's were 12% off. In amorphous InGaZnO₄, ZnGa₂O₄ and ZnAl₂O₄, seven separations of O 1s from a metal's line, less the same in that metal's own oxide, were 92% (0.23 eV) off in r²SCAN, which misses that bar, though the sources themselves scatter by 0.1 to 0.3 eV. The shifts of metal–metal bonds in GaSe and InSe had the right sign and were 33% too small, but are too few for a test. No shift at a vacancy or a hydride was checked. The methods share their atoms, so they can agree on a difference that is only the sample's scatter."], "members": [{"member": "In:Ga:Zn = 5:0:1, cooled at 30 K/ps", "note": "Over 14 values, with a standard error of about 0.04.", "r²SCAN": 0.21, "LAK": 0.23, "HSE06": 0.22}, {"member": "In:Ga:Zn = 2:0:1, cooled at 30 K/ps", "note": "Over 16 values, with a standard error of about 0.05.", "r²SCAN": 0.29, "LAK": 0.3, "HSE06": 0.3}, {"member": "In:Ga:Zn = 1:0:1, cooled at 10 K/ps", "note": "Over 14 values, with a standard error of about 0.04.", "r²SCAN": 0.23, "LAK": 0.23, "HSE06": 0.23}, {"member": "In:Ga:Zn = 1:0:2, cooled at 10 K/ps", "note": "Over 14 values, with a standard error of about 0.04.", "r²SCAN": 0.22, "LAK": 0.22, "HSE06": 0.23}, {"member": "In:Ga:Zn = 1:0:3, cooled at 30 K/ps", "note": "Over 14 values, with a standard error of about 0.05.", "r²SCAN": 0.26, "LAK": 0.27, "HSE06": 0.27}, {"member": "In:Ga:Zn = 1:0:5, cooled at 30 K/ps", "note": "Over 12 values, with a standard error of about 0.03.", "r²SCAN": 0.16, "LAK": 0.17, "HSE06": 0.17}], "agreement": {"margin": 0.07, "all methods": {"on_each_member's_sign": {"agree": 6, "disagree": 0}, "on_each_pair's_order": {"agree": 2, "disagree": 0, "too_close_to_tell": 13}}, "LAK against r²SCAN": {"on_each_member's_sign": {"agree": 6, "disagree": 0}, "on_each_pair's_order": {"agree": 2, "disagree": 0, "too_close_to_tell": 13}, "mean_difference": 0.00833, "mean_absolute_difference_as_percent_of_the_mean_size": 3.6, "mean_absolute_difference_in_changes_between_members_as_percent_of_their_mean_size": null}, "HSE06 against r²SCAN": {"on_each_member's_sign": {"agree": 6, "disagree": 0}, "on_each_pair's_order": {"agree": 3, "disagree": 0, "too_close_to_tell": 12}, "mean_difference": 0.00833, "mean_absolute_difference_as_percent_of_the_mean_size": 3.6, "mean_absolute_difference_in_changes_between_members_as_percent_of_their_mean_size": null}}}, {"quantity": "the mean over a film of the binding energy of O 1s less Zn 2p's, less the same in crystalline ZnO, in eV", "methods_and_checks": ["Plane-wave PAW DFT in VASP 6.6.1, with the potentials In_d, Ga_d_GW, Zn, O and H, at 450 eV, in a periodic amorphous cell of about 72 metal atoms, made self-consistent at the one k-point (¼, ¼, ¼). Each run begins with a rough one in PBEsol, which in a charged cell gives a BRMIX warning, as it starts from neutral atoms. Every run is a single point at a structure that r²SCAN relaxed in our DFT code, in a cell that a learned potential had quenched. r²SCAN and LAK are meta-GGAs, and HSE06 is a screened hybrid. A shift is a core electron's binding energy, as XPS sees it, less its element's mean in the perfect cell. An initial-state shift has no hole, and is that of the depth of r²SCAN's 1s level, for the metals too. A shift with the hole comes from the cost in total energy of taking an electron from one atom's O 1s, In 3d, Ga 2p or Zn 2p shell and out of the cell, while the valence electrons relax, without spin, and the atoms and the other core electrons are held. That cost less the 1s level's depth is set against its mean over eight O, or two atoms of that metal, drawn at random from the perfect cell, and the difference is added to the initial-state shift. So a cell's drawn atoms of one element have the same mean shift in every method, and the methods' agreement on the metals is partly by construction. The crystals were relaxed in r²SCAN in VASP, and then run likewise. In, Ga and Zn count as bonded to O within 2.65, 2.35 and 2.5 Å, and to H within 2.45, 2.2 and 2.25, and H to O within 1.3. An initial-state shift can have the wrong sign beside a defect: in our first 450 or so defects, r²SCAN's hole added 0.4 to 1.0 eV at a hydroxyl, and took 0.3 to 1.0 eV from a metal with trapped electrons, 0.2 ± 0.1 from a hydride's metal and 0.1 ± 0.2 from an O beside a vacancy. Beside a charged defect that was alone, with no free carriers, the shifts would be roughly 0.2 eV higher for each positive charge and lower for each negative one, which can be 100% of them, and that isn't added. The few drawn atoms leave the zero of the shifts with a hole unsure by about 0.04 eV, or 8% of a shift of 0.5 eV. In five defects' cells, a cutoff of 600 eV or four k-points moved r²SCAN's shifts by at most 0.01 eV, or 2% of their mean size. Between gases, such shifts were within about 5% of those of PySCF with all electrons, though each metal had only two or three gases. No larger cell was tried, and no second code has repeated a film. Against hydroxyls' measured O 1s shifts in eight crystalline hydroxides and oxyhydroxides, r²SCAN's were 14% (0.16 eV) off on average, mostly too small, which passes our bar of 25%. LAK's and HSE06's were 12% off. In amorphous InGaZnO₄, ZnGa₂O₄ and ZnAl₂O₄, seven separations of O 1s from a metal's line, less the same in that metal's own oxide, were 92% (0.23 eV) off in r²SCAN, which misses that bar, though the sources themselves scatter by 0.1 to 0.3 eV. The shifts of metal–metal bonds in GaSe and InSe had the right sign and were 33% too small, but are too few for a test. No shift at a vacancy or a hydride was checked. The methods share their atoms, so they can agree on a difference that is only the sample's scatter."], "members": [{"member": "In:Ga:Zn = 5:0:1, cooled at 30 K/ps", "note": "Over 7 values, with a standard error of about 0.03.", "r²SCAN": -0.54, "LAK": -0.52, "HSE06": -0.49}, {"member": "In:Ga:Zn = 2:0:1, cooled at 30 K/ps", "note": "Over 8 values, with a standard error of about 0.03.", "r²SCAN": -0.53, "LAK": -0.51, "HSE06": -0.47}, {"member": "In:Ga:Zn = 1:0:1, cooled at 10 K/ps", "note": "Over 7 values, with a standard error of about 0.02.", "r²SCAN": -0.52, "LAK": -0.53, "HSE06": -0.49}, {"member": "In:Ga:Zn = 1:0:2, cooled at 10 K/ps", "note": "Over 7 values, with a standard error of about 0.02.", "r²SCAN": -0.51, "LAK": -0.52, "HSE06": -0.48}, {"member": "In:Ga:Zn = 1:0:3, cooled at 30 K/ps", "note": "Over 7 values, with a standard error of about 0.02.", "r²SCAN": -0.48, "LAK": -0.5, "HSE06": -0.45}, {"member": "In:Ga:Zn = 1:0:5, cooled at 30 K/ps", "note": "Over 6 values, with a standard error of about 0.03.", "r²SCAN": -0.44, "LAK": -0.44, "HSE06": -0.42}], "agreement": {"margin": 0.04, "all methods": {"on_each_member's_sign": {"agree": 6, "disagree": 0}, "on_each_pair's_order": {"agree": 4, "disagree": 0, "too_close_to_tell": 11}}, "LAK against r²SCAN": {"on_each_member's_sign": {"agree": 6, "disagree": 0}, "on_each_pair's_order": {"agree": 4, "disagree": 0, "too_close_to_tell": 11}, "mean_difference": 0.0, "mean_absolute_difference_as_percent_of_the_mean_size": 2.6, "mean_absolute_difference_in_changes_between_members_as_percent_of_their_mean_size": 45.5}, "HSE06 against r²SCAN": {"on_each_member's_sign": {"agree": 6, "disagree": 0}, "on_each_pair's_order": {"agree": 4, "disagree": 0, "too_close_to_tell": 11}, "mean_difference": 0.0367, "mean_absolute_difference_as_percent_of_the_mean_size": 7.3, "mean_absolute_difference_in_changes_between_members_as_percent_of_their_mean_size": 39.4}}}]}